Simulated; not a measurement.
{"formula": "CaRuGa2", "space_group": "Pnma", "property": "Mössbauer parameters", "of": {"nucleus": "99Ru"}, "method": {"name": "r²SCAN", "program": "dft", "known_error": "In our tests its isomer shifts missed 11 measured ones by 0.06 mm/s on average, of a range of 1.9."}, "notes": ["The parameters are for atoms at rest. Velocities are for the γ ray of 89.4 keV. The coupling is eQVzz, for the excited level's tabulated quadrupole moment Q of +231 mb (Stone, IAEA, INDC(NDS)-0833, 2021).", "The isomer shift is against Ru metal, from the density at the nucleus by a straight line that is fitted to the measured shifts of 11 sites. Four of those are complex ions, which we calculated in salts of our own choice. We haven't compared this nucleus's calculated couplings with measured ones.", "Where the asymmetry is near 1, the signs and Vzz's axis say little."], "values": {"sites": {"Ru": {"isomer_shift_mm_per_s": -0.35, "quadrupole_coupling_mm_per_s": 0.5, "Vzz_1e21_V_per_m2": 6.51, "asymmetry": 0.82, "Vzz_axis": "at 70° to its shortest bond (to Ga)"}}}, "structure": {"cell": {"a": 7.362, "b": 6.802, "c": 6.007}, "sites": [["Ca", "4c", 0.0352, 0.25, 0.108], ["Ru", "4c", 0.3589, 0.25, 0.8421], ["Ga", "8d", 0.1549, 0.0524, 0.5884]], "relaxed_in": "r²SCAN", "starting_structure": "a guess, made by putting other elements into another crystal's structure, and relaxing or resizing it with learned potentials"}, "ground_state": {"method": "r²SCAN", "program": "dft", "energy_above_hull_meV_per_atom": 0, "magnetic_order": "none"}, "notes_on_the_results": {"notes": ["By Löwdin's projections, Ru's d orbitals hold 7.59 electrons, and dxy + dx²−y² − (dxz + dyz)/2 − dz² is −0.20, with z along the axis of Vzz. These counts move charge from anions to cations, so they compare only between sites with like neighbours, and to about 0.03 electron. A positive imbalance makes Vzz more positive, but uneven p orbitals, which aren't counted, often outweigh it."]}, "run_times": {"this_property": ["r²SCAN single point with electric field gradients, 2 runs (16 atoms): 14 s (300 k-points) and 23 s (672 k-points) on 16 vCPUs (AMD EPYC).", "r²SCAN single point (16 atoms, 300 k-points): 17 s on 16 vCPUs (AMD EPYC).", "Together these used 14 vCPU-minutes."]}}